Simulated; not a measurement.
{"formula": "PtH2Br4", "space_group": "P-1", "property": "band gap", "method": {"name": "HSE06, without phonons or spin–orbit coupling, but for the values that name the coupling", "program": "dft", "known_error": "In our tests on nine compounds of Pd, Pt or Ir without moments, none an oxide, fluoride or chloride, HSE06 missed the measured gap by 0.3 eV on average, either way."}, "notes": ["The change that spin–orbit coupling makes to the gap is from HSE06 made self-consistent with it.", "Coordinates of k are in the reciprocal axes of the conventional cell."], "caution": "The crystal's structure or ground state is in some doubt; see the notes after the results.", "values": {"band_gap_eV": 2.76, "gap_type": "indirect", "valence_top_at": "zone-boundary point k = (0.5, 0.5, 0.5)", "conduction_bottom_at": "zone-boundary point k = (0, 0.5, 0)", "least_direct_gap_eV": 2.91, "least_direct_gap_at": "zone-boundary point k = (0, 0.5, 0)", "band_gap_with_spin_orbit_eV": 2.64, "least_direct_gap_with_spin_orbit_eV": 2.81}, "structure": {"cell": {"a": 4.242, "b": 5.67, "c": 7.76, "alpha": 61.88, "beta": 82.21, "gamma": 90.08}, "sites": [["Pt", "1a", 0, 0, 0], ["H", "2i", 0.0139, 0.3438, 0.2384], ["Br", "2i", 0.2095, 0.9447, 0.7141], ["Br", "2i", 0.2471, 0.5992, 0.2148]], "relaxed_in": "r²SCAN+rVV10", "starting_structure": "a calculated one from the Alexandria database"}, "ground_state": {"method": "r²SCAN+rVV10", "program": "dft", "energy_above_hull_meV_per_atom": 65, "band_gap_eV": 1.75, "band_gap_with_spin_orbit_eV": 1.59, "magnetic_order": "none"}, "notes_on_the_results": {"notes": ["The remaining notes are on the crystal's structure and ground state.", "The crystal's relaxation moved far from the starting structure."]}, "run_times": {"this_property": ["HSE06 single point with band energies, 2 runs (7 atoms): 6 s (24 k-points, bands at 2 k-points) and 16 s (72 k-points, bands at 4 k-points) on 16 vCPUs (Intel Xeon).", "HSE06+SOC single point with band energies (7 atoms, 24 k-points, bands at 2 k-points): 40 s on 16 vCPUs (Intel Xeon).", "Together these used 17 vCPU-minutes."]}}